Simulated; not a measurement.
{"formula": "La2Fe3Sn5", "space_group": "C2/m", "property": "Bader charges", "method": {"name": "r²SCAN, with Bader's analysis of the density", "program": "our DFT code", "known_error": "In our tests on over 100 crystals, our DFT code's and VASP's mean charges of an element differed by 0.01 e in the median, and by about 0.3 e at most, in perchlorates, where our DFT code's match a calculation with all the electrons."}, "notes": ["Sites are numbered by element in the order of the structure's list, and are given only where an element's atoms differ by 0.05 e or more.", "A Bader charge is not an oxidation state: in a salt it's usually smaller, and in an alloy it also counts how the atoms share the space.", "Our own script averages the atoms' charges, and gives any maximum of the density on a bond between two like atoms of a non-metal or metalloid to those atoms.", "Electrons between the atoms, as in an electride, count as an atom's unless the density has a maximum there.", "The values leave out spin–orbit coupling.", "The remaining notes are on the crystal's structure and ground state.", "r²SCAN puts the magnetic metals Cr, Fe and Co too low in energy beside many of their compounds, so one that has been made can seem unstable, most of all where that element is among its competing phases.", "r²SCAN can give a metal moments that are too large, or that the real one lacks, and can choose the wrong order."], "caution": "The crystal's structure or ground state is in some doubt; see the notes after the results.", "structure": {"cell": {"a": 16.972, "b": 6.365, "c": 10.679, "beta": 127.87}, "sites": [["La", "4i", 0.1397, 0, 0.8808], ["La", "4i", 0.3556, 0, 0.589], ["Fe", "4g", 0, 0.1994, 0], ["Fe", "4i", 0.1433, 0, 0.5592], ["Fe", "4i", 0.3608, 0, 0.2664], ["Sn", "4h", 0, 0.2507, 0.5], ["Sn", "4i", 0.0959, 0, 0.2801], ["Sn", "4i", 0.4169, 0, 0.0868], ["Sn", "8j", 0.2196, 0.2497, 0.217]], "relaxed_in": "r²SCAN", "starting_structure": "a guess, made by putting other elements into a known structure and scaling its cell"}, "values": {"mean_charges_e": {"La": 1.42, "Fe": -0.1, "Sn": -0.51}, "charges_of_unlike_sites_e": {"Fe1": 0.04, "Fe2": -0.18, "Fe3": -0.18, "Sn1": -0.45, "Sn2": -0.57, "Sn3": -0.57, "Sn4": -0.47}, "mean_basin_volumes_Å3": {"La": 23.4, "Fe": 16.5, "Sn": 26.3}}, "ground_state": {"method": "r²SCAN", "program": "our DFT code", "energy_above_hull_meV_per_atom": 185, "magnetic_order": "antiferromagnetic", "kind_of_order_is_decided_in_this_method": false}, "notes_on_the_results": {"notes": ["The remaining notes are on the crystal's structure and ground state.", "The crystal's relaxation began in space group Ibam with 20 atoms in the primitive cell, and didn't keep that symmetry.", "The magnetic order is undecided, since the lowest states are too close to rank with confidence."]}, "run_times": {"this_property": ["Our DFT code, r²SCAN single point with Bader charges, with its SCF unconverged (40 atoms, 128 k-points, spin-polarised): 16 min on 16 vCPUs (Intel Xeon).", "Our DFT code, r²SCAN single point with Bader charges (40 atoms, 128 k-points, spin-polarised): 21 min on 32 vCPUs (Intel Xeon).", "Together these used 16 vCPU-hours."]}}